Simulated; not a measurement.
{"formula": "CuAu5Si", "space_group": "P4/mmm", "property": "band gap", "method": {"name": "HSE06, without phonons or spin–orbit coupling", "program": "dft", "known_error": "In our tests HSE06 closed several narrow gaps, of up to 0.3 eV, and an optical one of 0.75 eV. A zero can also be false where the real crystal has a lower symmetry."}, "caution": "The crystal's structure or ground state is in some doubt; see the notes after the results.", "values": {"band_gap_eV": 0.0, "band_gap_with_spin_orbit_eV": null}, "structure": {"cell": {"a": 4.145, "c": 6.878}, "sites": [["Cu", "1a", 0, 0, 0], ["Au", "1c", 0.5, 0.5, 0], ["Au", "4i", 0, 0.5, 0.2842], ["Si", "1b", 0, 0, 0.5]], "relaxed_in": "r²SCAN", "starting_structure": "a calculated one from the Alexandria database"}, "ground_state": {"method": "r²SCAN", "program": "dft", "energy_above_hull_meV_per_atom": 50, "band_gap_eV": 0.0, "band_gap_with_spin_orbit_eV": 0.0, "magnetic_order": "none"}, "notes_on_the_results": {"notes": ["HSE06 with spin–orbit coupling wasn't run, since so plain a metal would have no gap with it either.", "The remaining notes are on the crystal's structure and ground state.", "Another structure of this formula, one from OQMD in space group P4/mmm too but with its atoms arranged differently, lies 16 meV per atom below the crystal."]}, "run_times": {"this_property": ["HSE06 single point with band energies (7 atoms, 128 k-points, bands at 3 k-points): 13 s on 16 vCPUs (AMD EPYC)."]}}